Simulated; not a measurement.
{"material": "PdCu₃ on SiGe(110)", "family": "metallic compounds on silicon and germanium", "design": {"semiconductor": "SiGe", "face": "(110)", "contact": "PdCu3"}, "name": "PdCu₃ on SiGe(110)", "semiconductor": "SiGe", "semiconductor_face": "(110)", "contact": "PdCu3", "contact_structure": "relaxed from COD 5910109", "contact_space_group": "Pm-3m", "spin": "none, so any magnetic order is left out", "terminating_element": null, "segregated_element": null, "method": "Periodic cells of alternating semiconductor and contact, each with two interfaces and its own orientation of the contact, which takes the strain. The learned potential PET-MAD chose each cell's endings and arrangement. Our DFT code then relaxed all but the semiconductor's middle in r²SCAN (PAW, 480 eV). A barrier joins r²SCAN's Fermi level to the bulk's HSE06 band edges through the electrostatic potential in that middle, with spin–orbit coupling in the valence edge. It and the interface energy are means of the cell's two interfaces. The interface energy is against the bulk semiconductor and the strained contact, whose strain energy is the learned potential's, at the chemical potentials given, which are in the middle of any range that is left free, and against the pure element for any added atoms. That with no reservoir has each cell at the potentials that favour it least, of those that the two crystals allow. A relaxation has settled once its forces are under 0.12 eV/Å and the next step promises under 0.03 eV, or once they are under 0.35 eV/Å and two steps have gained under 0.03 eV.", "check_against_measurements": {"summary": "This method failed its comparison with measurements on such contacts. Against published barriers of 12 compound contacts on Si and Ge, half of them sputtered nitrides and most with one reading, it was 0.30 eV off (root mean square). The difference between two contacts was 0.36 eV off, which is worse than the 0.26 eV of predicting none, and had the right sign in only 7 of 18 pairs that differ by 0.2 eV or more. Three of the nitrides, including the worst miss, had an amorphous layer at the interface, which the calculation lacks, but it fails without them too. SiGe and interface energies are unchecked. So these values are this method's, and aren't known to be a real contact's.", "properties": {}}, "notes": ["every interface is clean and at 0 K; the search lets the outer 3 to 4 Å of each crystal mix, which for a reactive metal can take up most or all of the contact, as that may be only 11 Å thick", "the search is short and can miss the lowest arrangement, and the barriers have no image lowering or band bending", "the k-mesh is shifted to leave out the zone's centre, so states at a band's very edge aren't sampled; a negative barrier means that the Fermi level lies in the band, and its size is rough", "VASP supplied the band edges' small steps from the k-mesh to the true extrema, and the spin–orbit shift", "SiGe is an ordered crystal, which stands for the alloy with equal parts"], "caution": "Some of these results are doubtful; see the notes after them.", "electron_barrier_eV": 0.69, "hole_barrier_eV": 0.35, "hse06_band_gap_eV": 1.03, "interface_energy_J_per_m2": 0.21, "interface_energy_with_no_reservoir_J_per_m2": 0.37, "values_are": "means over the cells", "cells_without_a_result": 0, "barrier_standard_error_eV": 0.07, "barrier_standard_error_is": "from the 0.14 eV by which such a contact's cells usually scatter", "chemical_potentials_against_the_elements_eV": {"Si": 0.01, "Ge": 0.01, "Pd": -0.22, "Cu": -0.06}, "cells": [{"contact_face": "(100)", "contact_strains_percent": [6.7, 0.6], "area_angstrom2": 87.0, "formula": "Cu77Ge52Pd34Si51", "electron_barrier_eV": 0.69, "hole_barrier_eV": 0.35, "interface_energy_J_per_m2": 0.24, "k_mesh": [4, 2, 1], "largest_force_eV_per_angstrom": 0.084, "relaxation_settled": true, "thickest_mixed_layer_angstrom": 2.9, "contact_atoms": 111, "contact_atoms_over_3.6_angstrom_from_the_semiconductors": 59, "structure_from_the_learned_potential": {"lattice_angstrom": [[7.841, 0.0, 0.0], [0.0, 11.089, 0.0], [3.623, 2.446, 41.185]], "species": ["Cu", "Cu", "Cu", "Cu", "Cu", "Cu", "Cu", "Cu", "Cu", "Cu", "Cu", "Cu", "Si", "Si", "Si", "Cu", "Cu", "Cu", "Cu", "Pd", "Pd", "Pd", "Pd", "Pd", "Ge", "Ge", "Si", "Pd", "Pd", "Ge", "Pd", "Ge", "Cu", "Ge", "Ge", "Si", "Si", "Ge", "Si", "Si", "Ge", "Si", "Si", "Ge", "Ge", "Si", "Si", "Ge", "Ge", "Si", "Si", "Si", "Si", "Ge", "Ge", "Ge", "Ge", "Si", "Si", "Si", "Si", "Ge", "Ge", "Ge", "Ge", "Si", "Si", "Si", "Si", "Ge", "Ge", "Ge", "Ge", "Si", "Si", "Si", "Si", "Ge", "Ge", "Ge", "Ge", "Si", "Si", "Si", "Si", "Ge", "Ge", "Ge", "Ge", "Si", "Si", "Si", "Si", "Ge", "Ge", "Ge", "Ge", "Si", "Si", "Si", "Si", "Ge", "Ge", "Ge", "Ge", "Ge", "Ge", "Si", "Ge", "Si", "Ge", "Si", "Si", "Si", "Ge", "Si", "Ge", "Ge", "Si", "Si", "Ge", "Ge", "Pd", "Pd", "Ge", "Ge", "Pd", "Ge", "Si", "Si", "Cu", "Pd", "Pd", "Pd", "Pd", "Pd", "Cu", "Cu", "Cu", "Cu", "Si", "Cu", "Cu", "Cu", "Cu", "Cu", "Cu", "Cu", "Cu", "Cu", "Cu", "Cu", "Cu", "Cu", "Pd", "Cu", "Pd", "Cu", "Pd", "Cu", "Pd", "Cu", "Pd", "Cu", "Pd", "Cu", "Cu", "Cu", "Cu", "Cu", "Cu", "Cu", "Cu", "Cu", "Cu", "Cu", "Cu", "Cu", "Pd", "Cu", "Pd", "Cu", "Pd", "Cu", "Pd", "Cu", "Pd", "Cu", "Pd", "Cu", "Cu", "Cu", "Cu", "Cu", "Cu", "Cu", "Cu", "Cu", "Cu", "Cu", "Cu", "Cu", "Pd", "Cu", "Pd", "Cu", "Pd", "Cu", "Pd", "Cu", "Pd", "Cu", "Pd", "Cu"], "cartesian_positions_angstrom": [[0.065, 1.377, -15.428], [3.989, 1.222, -15.402], [0.041, 4.894, -15.334], [0.062, 8.851, -15.317], [2.107, 6.862, -15.267], [5.831, 6.848, -15.177], [1.996, 3.196, -15.247], [5.941, 10.594, -15.256], [5.978, 3.19, -15.245], [2.031, 10.577, -15.243], [3.972, 4.986, -15.183], [3.982, 8.764, -15.166], [0.103, 6.854, -14.04], [2.063, 1.339, -13.776], [5.916, 1.335, -13.752], [0.077, 2.901, -13.571], [0.056, 10.966, -13.551], [3.988, 10.756, -13.481], [3.815, 6.836, -13.484], [4.003, 2.889, -13.487], [1.852, 8.723, -13.375], [6.143, 8.758, -13.343], [1.743, 5.062, -13.316], [6.261, 5.032, -13.208], [3.9, 4.769, -11.993], [3.826, 8.846, -11.823], [5.555, 6.943, -11.912], [1.996, 11.107, -11.629], [5.937, 11.065, -11.6], [0.088, 9.442, -11.648], [0.19, 6.999, -11.658], [0.012, 3.721, -11.324], [3.968, 1.721, -11.187], [6.205, 2.052, -10.197], [1.717, 2.069, -10.206], [3.974, 10.669, -10.217], [0.04, 0.12, -9.92], [1.953, 6.919, -9.793], [3.852, 5.478, -9.702], [0.059, 5.397, -9.601], [5.895, 6.718, -9.569], [5.904, 2.738, -7.868], [1.941, 2.691, -7.846], [3.912, 9.732, -7.954], [0.014, 9.794, -7.919], [1.94, 8.355, -7.892], [5.898, 8.383, -7.876], [3.896, 4.06, -7.79], [0.026, 4.088, -7.628], [-0.006, -0.014, -5.89], [0.008, 5.596, -5.823], [3.928, -0.033, -5.927], [3.923, 5.548, -5.896], [5.88, 6.968, -5.9], [5.877, 1.364, -5.896], [1.975, 6.968, -5.902], [1.968, 1.337, -5.876], [1.96, 2.772, -3.921], [1.96, 8.317, -3.921], [5.881, 2.772, -3.921], [5.881, 8.317, -3.921], [0.0, 9.703, -3.921], [0.0, 4.158, -3.921], [3.921, 9.703, -3.921], [3.921, 4.158, -3.921], [3.921, 5.545, -1.96], [3.921, 0.0, -1.96], [0.0, 5.545, -1.96], [0.0, 0.0, -1.96], [1.96, 1.386, -1.96], [1.96, 6.931, -1.96], [5.881, 1.386, -1.96], [5.881, 6.931, -1.96], [5.881, 8.317, 0.0], [5.881, 2.772, 0.0], [1.96, 8.317, 0.0], [1.96, 2.772, 0.0], [3.921, 4.158, 0.0], [3.921, 9.703, 0.0], [0.0, 4.158, 0.0], [0.0, 9.703, 0.0], [0.0, 0.0, 1.96], [0.0, 5.545, 1.96], [3.921, 0.0, 1.96], [3.921, 5.545, 1.96], [5.881, 6.931, 1.96], [5.881, 1.386, 1.96], [1.96, 6.931, 1.96], [1.96, 1.386, 1.96], [1.96, 2.772, 3.921], [1.96, 8.317, 3.921], [5.881, 2.772, 3.921], [5.881, 8.317, 3.921], [0.0, 9.703, 3.921], [0.0, 4.158, 3.921], [3.921, 9.703, 3.921], [3.921, 4.158, 3.921], [3.931, 5.534, 5.894], [3.905, -0.005, 5.885], [-0.011, 5.558, 5.873], [-0.0, -0.007, 5.89], [1.952, 1.413, 5.905], [1.965, 6.91, 5.876], [5.878, 1.388, 5.9], [5.877, 6.928, 5.878], [3.904, 9.61, 7.783], [0.0, 9.633, 7.811], [1.946, 2.9, 7.822], [7.804, 4.232, 7.867], [5.9, 2.79, 7.87], [3.954, 4.206, 7.902], [5.874, 8.26, 7.875], [1.942, 8.23, 7.877], [3.916, 11.118, 9.598], [1.954, 1.4, 9.647], [0.095, 10.991, 9.753], [5.94, 1.298, 9.752], [1.918, 6.878, 9.894], [7.743, 5.548, 9.927], [3.906, 5.518, 9.968], [5.816, 7.071, 9.992], [1.17, 9.761, 11.616], [3.593, 10.674, 11.821], [0.163, 7.41, 11.802], [3.774, 3.973, 11.855], [5.463, 8.986, 11.878], [2.989, 7.886, 11.929], [7.643, 4.23, 11.952], [1.941, 1.898, 12.001], [5.576, 2.005, 12.022], [7.622, 2.01, 13.383], [1.772, 3.817, 13.408], [5.681, 3.954, 13.463], [5.742, 0.108, 13.475], [1.597, 0.127, 13.596], [5.61, 7.371, 13.645], [7.552, 9.285, 13.607], [3.6, 5.731, 13.601], [3.727, 1.865, 13.604], [7.656, 5.711, 13.845], [1.642, 7.368, 13.865], [3.659, 9.258, 14.006], [5.685, 1.973, 15.279], [3.702, 3.795, 15.333], [1.605, 9.277, 15.351], [7.627, 3.745, 15.362], [7.564, 0.125, 15.352], [1.724, 2.006, 15.337], [5.701, 9.341, 15.385], [1.76, 5.573, 15.397], [3.651, 7.347, 15.449], [7.576, 7.523, 15.442], [3.696, 0.146, 15.372], [5.617, 5.578, 15.459], [1.707, 7.456, 17.15], [3.668, 9.332, 17.053], [1.731, 3.763, 17.158], [3.684, 5.576, 17.207], [1.716, 0.105, 17.061], [3.681, 1.955, 17.112], [5.626, 7.476, 17.152], [7.588, 9.359, 17.166], [5.652, 3.722, 17.141], [7.599, 5.6, 17.139], [5.637, 0.131, 17.098], [7.612, 1.931, 17.126], [1.724, 9.353, 18.844], [3.668, 7.496, 18.869], [1.712, 5.614, 18.91], [3.689, 3.742, 18.921], [1.725, 1.905, 18.896], [3.672, 0.084, 18.852], [5.618, 9.358, 18.853], [7.594, 7.473, 18.874], [5.646, 5.605, 18.89], [7.608, 3.757, 18.901], [5.639, 1.911, 18.914], [7.605, 0.104, 18.881], [1.719, 7.508, 20.619], [3.678, 9.333, 20.62], [1.722, 3.76, 20.66], [3.679, 5.645, 20.638], [1.726, 0.06, 20.642], [3.681, 1.894, 20.664], [5.632, 7.498, 20.612], [7.597, 9.324, 20.608], [5.65, 3.77, 20.654], [7.601, 5.635, 20.633], [5.636, 0.06, 20.649], [7.606, 1.91, 20.664], [1.723, 9.322, 22.415], [3.675, 7.529, 22.402], [1.706, 5.664, 22.373], [3.688, 3.775, 22.362], [1.722, 1.885, 22.407], [3.678, 0.034, 22.433], [5.633, 9.316, 22.413], [7.598, 7.501, 22.382], [5.651, 5.653, 22.371], [7.605, 3.783, 22.387], [5.644, 1.902, 22.394], [7.608, 0.028, 22.395], [1.687, 7.481, 24.177], [3.678, 9.315, 24.242], [1.719, 3.789, 24.091], [3.681, 5.638, 24.044], [1.701, 0.056, 24.209], [3.684, 1.935, 24.088], [5.665, 7.465, 24.161], [7.607, 9.316, 24.2], [5.656, 3.783, 24.103], [7.604, 5.641, 24.154], [5.666, 0.078, 24.177], [7.608, 1.88, 24.101]]}, "structure_relaxed_in_r2scan": {"lattice_angstrom": [[7.841, 0.0, 0.0], [0.0, 11.089, 0.0], [3.637, 2.467, 41.106]], "species": ["Cu", "Cu", "Cu", "Cu", "Cu", "Cu", "Cu", "Cu", "Cu", "Cu", "Cu", "Cu", "Si", "Si", "Si", "Cu", "Cu", "Cu", "Cu", "Pd", "Pd", "Pd", "Pd", "Pd", "Ge", "Ge", "Si", "Pd", "Pd", "Ge", "Pd", "Ge", "Cu", "Ge", "Ge", "Si", "Si", "Ge", "Si", "Si", "Ge", "Si", "Si", "Ge", "Ge", "Si", "Si", "Ge", "Ge", "Si", "Si", "Si", "Si", "Ge", "Ge", "Ge", "Ge", "Si", "Si", "Si", "Si", "Ge", "Ge", "Ge", "Ge", "Si", "Si", "Si", "Si", "Ge", "Ge", "Ge", "Ge", "Si", "Si", "Si", "Si", "Ge", "Ge", "Ge", "Ge", "Si", "Si", "Si", "Si", "Ge", "Ge", "Ge", "Ge", "Si", "Si", "Si", "Si", "Ge", "Ge", "Ge", "Ge", "Si", "Si", "Si", "Si", "Ge", "Ge", "Ge", "Ge", "Ge", "Ge", "Si", "Ge", "Si", "Ge", "Si", "Si", "Si", "Ge", "Si", "Ge", "Ge", "Si", "Si", "Ge", "Ge", "Pd", "Pd", "Ge", "Ge", "Pd", "Ge", "Si", "Si", "Cu", "Pd", "Pd", "Pd", "Pd", "Pd", "Cu", "Cu", "Cu", "Cu", "Si", "Cu", "Cu", "Cu", "Cu", "Cu", "Cu", "Cu", "Cu", "Cu", "Cu", "Cu", "Cu", "Cu", "Pd", "Cu", "Pd", "Cu", "Pd", "Cu", "Pd", "Cu", "Pd", "Cu", "Pd", "Cu", "Cu", "Cu", "Cu", "Cu", "Cu", "Cu", "Cu", "Cu", "Cu", "Cu", "Cu", "Cu", "Pd", "Cu", "Pd", "Cu", "Pd", "Cu", "Pd", "Cu", "Pd", "Cu", "Pd", "Cu", "Cu", "Cu", "Cu", "Cu", "Cu", "Cu", "Cu", "Cu", "Cu", "Cu", "Cu", "Cu", "Pd", "Cu", "Pd", "Cu", "Pd", "Cu", "Pd", "Cu", "Pd", "Cu", "Pd", "Cu"], "cartesian_positions_angstrom": [[0.042, 1.36, -15.395], [3.969, 1.177, -15.385], [0.026, 4.888, -15.318], [0.043, 8.826, -15.285], [2.1, 6.854, -15.244], [5.833, 6.852, -15.153], [1.979, 3.178, -15.224], [5.926, 10.582, -15.257], [5.96, 3.163, -15.216], [2.007, 10.541, -15.208], [3.96, 4.968, -15.136], [3.958, 8.748, -15.159], [0.106, 6.846, -14.008], [2.034, 1.32, -13.739], [5.899, 1.297, -13.701], [0.057, 2.916, -13.565], [0.045, 10.935, -13.544], [3.97, 10.695, -13.468], [3.818, 6.83, -13.476], [3.984, 2.824, -13.483], [1.856, 8.705, -13.34], [6.065, 8.812, -13.338], [1.73, 5.051, -13.301], [6.221, 5.012, -13.225], [3.916, 4.74, -12.015], [3.794, 8.792, -11.747], [5.588, 6.943, -11.952], [1.995, 11.114, -11.605], [5.936, 11.081, -11.572], [0.077, 9.458, -11.606], [0.187, 7.021, -11.625], [0.057, 3.714, -11.302], [3.974, 1.715, -11.152], [6.222, 2.082, -10.204], [1.732, 2.085, -10.197], [3.974, 10.642, -10.202], [0.045, 0.154, -9.885], [1.983, 6.969, -9.798], [3.858, 5.471, -9.721], [0.091, 5.419, -9.603], [5.906, 6.728, -9.58], [5.906, 2.747, -7.864], [1.948, 2.685, -7.831], [3.907, 9.745, -7.939], [0.015, 9.811, -7.911], [1.938, 8.363, -7.869], [5.9, 8.395, -7.879], [3.892, 4.068, -7.796], [0.032, 4.094, -7.633], [-0.006, -0.012, -5.878], [0.006, 5.603, -5.821], [3.93, -0.021, -5.914], [3.924, 5.551, -5.896], [5.876, 6.973, -5.908], [5.881, 1.368, -5.893], [1.974, 6.965, -5.898], [1.963, 1.335, -5.863], [1.96, 2.772, -3.921], [1.96, 8.317, -3.921], [5.881, 2.772, -3.921], [5.881, 8.317, -3.921], [0.0, 9.703, -3.921], [0.0, 4.158, -3.921], [3.921, 9.703, -3.921], [3.921, 4.158, -3.921], [3.921, 5.545, -1.96], [3.921, 0.0, -1.96], [0.0, 5.545, -1.96], [0.0, 0.0, -1.96], [1.96, 1.386, -1.96], [1.96, 6.931, -1.96], [5.881, 1.386, -1.96], [5.881, 6.931, -1.96], [5.881, 8.317, 0.0], [5.881, 2.772, 0.0], [1.96, 8.317, 0.0], [1.96, 2.772, 0.0], [3.921, 4.158, 0.0], [3.921, 9.703, 0.0], [0.0, 4.158, 0.0], [0.0, 9.703, 0.0], [0.0, 0.0, 1.96], [0.0, 5.545, 1.96], [3.921, 0.0, 1.96], [3.921, 5.545, 1.96], [5.881, 6.931, 1.96], [5.881, 1.386, 1.96], [1.96, 6.931, 1.96], [1.96, 1.386, 1.96], [1.96, 2.772, 3.921], [1.96, 8.317, 3.921], [5.881, 2.772, 3.921], [5.881, 8.317, 3.921], [0.0, 9.703, 3.921], [0.0, 4.158, 3.921], [3.921, 9.703, 3.921], [3.921, 4.158, 3.921], [3.933, 5.535, 5.895], [3.905, -0.007, 5.886], [-0.014, 5.558, 5.875], [-0.004, -0.009, 5.887], [1.95, 1.409, 5.91], [1.963, 6.907, 5.883], [5.874, 1.383, 5.9], [5.874, 6.929, 5.878], [3.895, 9.612, 7.795], [-0.011, 9.628, 7.803], [1.942, 2.901, 7.828], [7.789, 4.234, 7.867], [5.898, 2.775, 7.873], [3.954, 4.206, 7.904], [5.864, 8.248, 7.883], [1.932, 8.23, 7.888], [3.922, 11.118, 9.605], [1.955, 1.417, 9.676], [0.106, 10.992, 9.733], [5.95, 1.293, 9.78], [1.886, 6.842, 9.905], [7.728, 5.493, 9.963], [3.888, 5.49, 9.992], [5.807, 7.043, 10.025], [1.158, 9.788, 11.604], [3.606, 10.615, 11.81], [0.181, 7.451, 11.833], [3.768, 3.91, 11.856], [5.51, 9.029, 11.82], [3.013, 7.872, 11.923], [7.65, 4.036, 11.923], [1.822, 2.023, 12.015], [5.597, 2.054, 12.041], [7.612, 2.003, 13.503], [1.785, 3.884, 13.473], [5.681, 3.971, 13.496], [5.737, 0.117, 13.443], [1.635, 0.166, 13.55], [5.62, 7.42, 13.611], [7.579, 9.337, 13.644], [3.63, 5.737, 13.624], [3.708, 1.888, 13.588], [7.655, 5.69, 13.784], [1.67, 7.368, 13.83], [3.675, 9.269, 14.009], [5.67, 1.97, 15.284], [3.711, 3.804, 15.352], [1.632, 9.299, 15.345], [7.626, 3.768, 15.387], [7.584, 0.139, 15.344], [1.735, 2.002, 15.335], [5.72, 9.355, 15.373], [1.745, 5.603, 15.408], [3.67, 7.364, 15.454], [7.591, 7.508, 15.407], [3.712, 0.17, 15.36], [5.632, 5.616, 15.438], [1.71, 7.471, 17.142], [3.684, 9.349, 17.048], [1.738, 3.773, 17.144], [3.69, 5.582, 17.206], [1.728, 0.107, 17.053], [3.691, 1.957, 17.106], [5.644, 7.49, 17.129], [7.598, 9.366, 17.149], [5.653, 3.744, 17.129], [7.599, 5.607, 17.153], [5.645, 0.123, 17.092], [7.613, 1.935, 17.117], [1.735, 9.358, 18.829], [3.682, 7.505, 18.858], [1.722, 5.622, 18.895], [3.69, 3.745, 18.903], [1.731, 1.909, 18.879], [3.68, 0.086, 18.847], [5.626, 9.352, 18.847], [7.594, 7.487, 18.865], [5.648, 5.62, 18.877], [7.614, 3.757, 18.886], [5.648, 1.915, 18.889], [7.614, 0.103, 18.867], [1.725, 7.512, 20.593], [3.683, 9.336, 20.606], [1.725, 3.766, 20.635], [3.683, 5.65, 20.613], [1.731, 0.057, 20.623], [3.685, 1.896, 20.639], [5.632, 7.5, 20.602], [7.601, 9.324, 20.591], [5.648, 3.771, 20.622], [7.603, 5.643, 20.607], [5.638, 0.062, 20.628], [7.608, 1.907, 20.639], [1.728, 9.317, 22.387], [3.673, 7.524, 22.375], [1.711, 5.666, 22.334], [3.691, 3.784, 22.328], [1.727, 1.896, 22.366], [3.677, 0.039, 22.392], [5.638, 9.318, 22.386], [7.602, 7.499, 22.349], [5.657, 5.638, 22.34], [7.601, 3.792, 22.347], [5.645, 1.915, 22.352], [7.608, 0.018, 22.354], [1.677, 7.474, 24.139], [3.68, 9.319, 24.179], [1.717, 3.798, 24.04], [3.681, 5.641, 24.008], [1.695, 0.066, 24.149], [3.682, 1.937, 24.048], [5.671, 7.459, 24.112], [7.609, 9.312, 24.164], [5.652, 3.776, 24.066], [7.602, 5.64, 24.114], [5.665, 0.089, 24.117], [7.605, 1.877, 24.033]]}}, {"contact_face": "(100)", "contact_strains_percent": [6.7, 0.6], "area_angstrom2": 87.0, "formula": "Cu79Ge52Pd33Si52", "electron_barrier_eV": 0.58, "hole_barrier_eV": 0.46, "interface_energy_J_per_m2": 0.33, "k_mesh": [6, 2, 1], "largest_force_eV_per_angstrom": 0.055, "relaxation_settled": true, "thickest_mixed_layer_angstrom": 0.7, "contact_atoms": 112, "contact_atoms_over_3.6_angstrom_from_the_semiconductors": 70, "structure_from_the_learned_potential": {"lattice_angstrom": [[0.0, 5.545, 0.0], [-15.682, 0.0, 0.0], [6.035, 2.745, 41.326]], "species": ["Cu", "Cu", "Cu", "Cu", "Cu", "Cu", "Cu", "Cu", "Cu", "Cu", "Cu", "Cu", "Cu", "Cu", "Cu", "Cu", "Cu", "Pd", "Pd", "Cu", "Pd", "Pd", "Pd", "Pd", "Si", "Ge", "Si", "Si", "Ge", "Si", "Ge", "Ge", "Pd", "Pd", "Ge", "Ge", "Si", "Si", "Ge", "Ge", "Si", "Si", "Si", "Si", "Si", "Ge", "Ge", "Si", "Ge", "Ge", "Si", "Si", "Si", "Si", "Ge", "Ge", "Ge", "Ge", "Si", "Si", "Si", "Si", "Ge", "Ge", "Ge", "Ge", "Si", "Si", "Si", "Si", "Ge", "Ge", "Ge", "Ge", "Si", "Si", "Si", "Si", "Ge", "Ge", "Ge", "Ge", "Si", "Si", "Si", "Si", "Ge", "Ge", "Ge", "Ge", "Si", "Si", "Si", "Si", "Ge", "Ge", "Ge", "Ge", "Si", "Si", "Si", "Si", "Ge", "Ge", "Ge", "Ge", "Ge", "Ge", "Si", "Ge", "Ge", "Si", "Si", "Si", "Ge", "Si", "Si", "Ge", "Si", "Si", "Ge", "Ge", "Pd", "Cu", "Ge", "Ge", "Ge", "Ge", "Si", "Si", "Si", "Si", "Pd", "Pd", "Pd", "Pd", "Pd", "Cu", "Pd", "Cu", "Cu", "Cu", "Cu", "Cu", "Cu", "Cu", "Cu", "Cu", "Cu", "Cu", "Cu", "Cu", "Cu", "Cu", "Cu", "Cu", "Cu", "Cu", "Cu", "Cu", "Cu", "Cu", "Pd", "Pd", "Pd", "Pd", "Pd", "Pd", "Cu", "Cu", "Cu", "Cu", "Cu", "Cu", "Cu", "Cu", "Cu", "Cu", "Cu", "Cu", "Cu", "Cu", "Cu", "Cu", "Cu", "Cu", "Pd", "Pd", "Pd", "Pd", "Pd", "Pd", "Cu", "Cu", "Cu", "Cu", "Cu", "Cu", "Cu", "Cu", "Cu", "Cu", "Cu", "Cu", "Cu", "Cu", "Cu", "Cu", "Cu", "Cu", "Pd", "Pd", "Pd", "Pd", "Pd", "Pd"], "cartesian_positions_angstrom": [[-1.036, 1.888, -15.484], [-3.739, 1.857, -15.48], [-6.277, 1.932, -15.461], [-11.503, 2.043, -15.447], [-14.151, 2.03, -15.452], [-3.727, 4.887, -15.443], [-8.906, 4.859, -15.436], [-6.264, 4.869, -15.445], [-8.916, 1.983, -15.441], [-11.495, 4.837, -15.421], [-1.018, 4.825, -15.426], [-14.146, 4.776, -15.42], [-2.447, 3.35, -14.123], [-7.554, 3.446, -13.919], [-12.841, 3.478, -13.773], [-15.356, 0.553, -13.689], [-10.189, 0.672, -13.633], [-12.797, 0.788, -13.616], [-4.993, 3.299, -13.644], [-4.966, 0.611, -13.605], [-10.208, 3.379, -13.578], [-7.571, 0.675, -13.518], [-15.582, 3.151, -13.495], [-2.326, 0.681, -13.465], [-13.889, 2.244, -12.09], [-11.584, 4.801, -12.102], [-8.969, 2.037, -12.033], [-6.43, 2.288, -12.002], [-3.556, 4.511, -12.005], [-1.927, 2.513, -11.968], [-0.875, 4.808, -11.973], [-8.636, 4.564, -11.94], [-14.071, 4.722, -11.58], [-6.131, 4.732, -11.517], [-5.91, 1.369, -9.838], [-13.704, 1.42, -9.84], [-3.917, 5.568, -9.854], [-11.722, 5.587, -9.848], [-9.693, 1.374, -9.795], [-1.939, 1.466, -9.778], [0.002, 5.547, -9.788], [-7.823, 5.391, -9.747], [-9.792, 2.768, -7.852], [-5.865, 2.747, -7.855], [-13.726, 2.807, -7.873], [-11.745, 4.165, -7.891], [-3.934, 4.179, -7.876], [-1.973, 2.816, -7.825], [-0.009, 4.17, -7.827], [-7.825, 4.092, -7.772], [-11.764, -0.009, -5.901], [-7.839, 0.006, -5.873], [-3.917, -0.008, -5.89], [0.003, 0.02, -5.877], [-13.712, 1.405, -5.904], [-9.809, 1.38, -5.886], [-5.866, 1.38, -5.881], [-1.964, 1.393, -5.884], [-9.802, 2.772, -3.921], [-5.881, 2.772, -3.921], [-1.96, 2.772, -3.921], [-13.722, 2.772, -3.921], [-11.762, 4.158, -3.921], [-7.841, 4.158, -3.921], [-3.921, 4.158, -3.921], [0.0, 4.158, -3.921], [-7.841, 0.0, -1.96], [-3.921, 0.0, -1.96], [0.0, 0.0, -1.96], [-11.762, 0.0, -1.96], [-9.802, 1.386, -1.96], [-5.881, 1.386, -1.96], [-1.96, 1.386, -1.96], [-13.722, 1.386, -1.96], [-5.881, 2.772, 0.0], [-1.96, 2.772, 0.0], [-13.722, 2.772, 0.0], [-9.802, 2.772, 0.0], [-7.841, 4.158, 0.0], [-3.921, 4.158, 0.0], [0.0, 4.158, 0.0], [-11.762, 4.158, 0.0], [-3.921, 0.0, 1.96], [0.0, 0.0, 1.96], [-11.762, 0.0, 1.96], [-7.841, 0.0, 1.96], [-5.881, 1.386, 1.96], [-1.96, 1.386, 1.96], [-13.722, 1.386, 1.96], [-9.802, 1.386, 1.96], [-1.96, 2.772, 3.921], [-13.722, 2.772, 3.921], [-9.802, 2.772, 3.921], [-5.881, 2.772, 3.921], [-3.921, 4.158, 3.921], [0.0, 4.158, 3.921], [-11.762, 4.158, 3.921], [-7.841, 4.158, 3.921], [-0.001, -0.02, 5.901], [-11.775, 0.022, 5.869], [-7.83, 0.004, 5.879], [-3.936, 0.004, 5.875], [-1.959, 1.373, 5.888], [-13.737, 1.398, 5.908], [-9.793, 1.387, 5.879], [-5.89, 1.4, 5.898], [-3.942, 4.105, 7.79], [-11.771, 4.162, 7.808], [-9.788, 2.857, 7.782], [-15.691, 4.133, 7.871], [-7.825, 4.204, 7.863], [-1.978, 2.758, 7.858], [-13.719, 2.769, 7.905], [-5.906, 2.754, 7.9], [-9.851, 1.519, 9.714], [-3.935, 5.425, 9.762], [-11.707, 5.563, 9.734], [-2.031, 1.346, 9.787], [-15.695, 5.56, 9.822], [-7.898, 0.088, 9.824], [-5.862, 1.36, 9.875], [-13.698, 1.375, 9.872], [-0.257, 1.94, 11.637], [-7.83, 2.001, 11.788], [-3.877, 4.215, 11.84], [-10.959, 4.792, 11.876], [-8.237, 4.499, 11.899], [-0.039, 4.538, 11.978], [-10.184, 2.406, 11.963], [-2.716, 2.005, 12.089], [-5.391, 2.177, 12.144], [-13.5, 1.934, 12.232], [-4.125, 0.584, 13.443], [-9.426, 0.62, 13.435], [-11.964, 3.214, 13.478], [-1.687, 3.566, 13.534], [-6.748, 3.478, 13.647], [-6.771, 0.625, 13.619], [-14.636, 0.449, 13.657], [-12.054, 0.514, 13.64], [-1.52, 0.662, 13.719], [-14.641, 3.309, 13.77], [-9.332, 3.342, 14.012], [-4.223, 3.404, 14.111], [-10.738, 4.784, 15.409], [-13.303, 1.934, 15.408], [-0.273, 1.998, 15.432], [-13.294, 4.676, 15.411], [-5.522, 1.889, 15.446], [-2.829, 1.939, 15.45], [-8.058, 1.88, 15.448], [-10.721, 1.882, 15.429], [-8.077, 4.878, 15.439], [-5.516, 4.913, 15.477], [-2.849, 4.878, 15.488], [-0.286, 4.727, 15.476], [-1.549, 0.616, 17.237], [-14.623, 3.343, 17.166], [-6.797, 0.615, 17.279], [-4.185, 3.391, 17.109], [-12.024, 0.561, 17.19], [-9.398, 3.36, 17.1], [-1.576, 3.365, 17.185], [-14.621, 0.581, 17.149], [-6.793, 3.383, 17.118], [-4.172, 0.637, 17.242], [-12.0, 3.334, 17.148], [-9.415, 0.585, 17.212], [-2.874, 4.742, 18.928], [-0.241, 1.992, 18.921], [-8.103, 4.714, 18.916], [-5.492, 2.045, 18.93], [-13.323, 4.721, 18.902], [-10.712, 1.992, 18.925], [-0.245, 4.738, 18.911], [-13.318, 1.978, 18.911], [-5.487, 4.729, 18.919], [-2.874, 2.025, 18.949], [-10.711, 4.713, 18.916], [-8.107, 2.028, 18.919], [-1.565, 0.601, 20.635], [-14.627, 3.362, 20.681], [-6.793, 0.604, 20.638], [-4.177, 3.388, 20.692], [-12.013, 0.578, 20.633], [-9.408, 3.364, 20.688], [-1.552, 3.382, 20.684], [-14.624, 0.581, 20.635], [-6.793, 3.383, 20.694], [-4.189, 0.605, 20.645], [-12.023, 3.361, 20.683], [-9.396, 0.584, 20.638], [-2.871, 4.793, 22.404], [-0.261, 1.942, 22.392], [-8.096, 4.776, 22.416], [-5.485, 1.982, 22.41], [-13.319, 4.78, 22.411], [-10.713, 1.939, 22.387], [-0.257, 4.796, 22.405], [-13.322, 1.929, 22.394], [-5.489, 4.787, 22.422], [-2.873, 1.974, 22.393], [-10.713, 4.772, 22.407], [-8.092, 1.966, 22.402], [-1.557, 0.61, 24.189], [-14.641, 3.354, 24.04], [-6.787, 0.616, 24.163], [-4.181, 3.395, 24.118], [-12.024, 0.579, 24.231], [-9.392, 3.35, 24.098], [-1.568, 3.376, 24.107], [-14.629, 0.599, 24.193], [-6.792, 3.375, 24.163], [-4.164, 0.628, 24.173], [-12.012, 3.33, 24.1], [-9.413, 0.601, 24.16]]}, "structure_relaxed_in_r2scan": {"lattice_angstrom": [[0.0, 5.545, 0.0], [-15.682, 0.0, 0.0], [6.036, 2.745, 41.256]], "species": ["Cu", "Cu", "Cu", "Cu", "Cu", "Cu", "Cu", "Cu", "Cu", "Cu", "Cu", "Cu", "Cu", "Cu", "Cu", "Cu", "Cu", "Pd", "Pd", "Cu", "Pd", "Pd", "Pd", "Pd", "Si", "Ge", "Si", "Si", "Ge", "Si", "Ge", "Ge", "Pd", "Pd", "Ge", "Ge", "Si", "Si", "Ge", "Ge", "Si", "Si", "Si", "Si", "Si", "Ge", "Ge", "Si", "Ge", "Ge", "Si", "Si", "Si", "Si", "Ge", "Ge", "Ge", "Ge", "Si", "Si", "Si", "Si", "Ge", "Ge", "Ge", "Ge", "Si", "Si", "Si", "Si", "Ge", "Ge", "Ge", "Ge", "Si", "Si", "Si", "Si", "Ge", "Ge", "Ge", "Ge", "Si", "Si", "Si", "Si", "Ge", "Ge", "Ge", "Ge", "Si", "Si", "Si", "Si", "Ge", "Ge", "Ge", "Ge", "Si", "Si", "Si", "Si", "Ge", "Ge", "Ge", "Ge", "Ge", "Ge", "Si", "Ge", "Ge", "Si", "Si", "Si", "Ge", "Si", "Si", "Ge", "Si", "Si", "Ge", "Ge", "Pd", "Cu", "Ge", "Ge", "Ge", "Ge", "Si", "Si", "Si", "Si", "Pd", "Pd", "Pd", "Pd", "Pd", "Cu", "Pd", "Cu", "Cu", "Cu", "Cu", "Cu", "Cu", "Cu", "Cu", "Cu", "Cu", "Cu", "Cu", "Cu", "Cu", "Cu", "Cu", "Cu", "Cu", "Cu", "Cu", "Cu", "Cu", "Cu", "Pd", "Pd", "Pd", "Pd", "Pd", "Pd", "Cu", "Cu", "Cu", "Cu", "Cu", "Cu", "Cu", "Cu", "Cu", "Cu", "Cu", "Cu", "Cu", "Cu", "Cu", "Cu", "Cu", "Cu", "Pd", "Pd", "Pd", "Pd", "Pd", "Pd", "Cu", "Cu", "Cu", "Cu", "Cu", "Cu", "Cu", "Cu", "Cu", "Cu", "Cu", "Cu", "Cu", "Cu", "Cu", "Cu", "Cu", "Cu", "Pd", "Pd", "Pd", "Pd", "Pd", "Pd"], "cartesian_positions_angstrom": [[-1.037, 1.875, -15.472], [-3.747, 1.85, -15.457], [-6.267, 1.93, -15.446], [-11.494, 2.04, -15.415], [-14.157, 2.007, -15.438], [-3.731, 4.871, -15.439], [-8.917, 4.864, -15.434], [-6.258, 4.878, -15.425], [-8.93, 1.987, -15.438], [-11.493, 4.842, -15.416], [-1.024, 4.821, -15.426], [-14.155, 4.782, -15.414], [-2.448, 3.338, -14.121], [-7.554, 3.445, -13.953], [-12.836, 3.467, -13.78], [-15.38, 0.555, -13.675], [-10.203, 0.673, -13.626], [-12.821, 0.758, -13.607], [-4.987, 3.294, -13.61], [-4.984, 0.594, -13.594], [-10.182, 3.404, -13.554], [-7.59, 0.678, -13.524], [-15.58, 3.166, -13.521], [-2.339, 0.668, -13.474], [-13.911, 2.218, -12.116], [-11.616, 4.783, -12.08], [-8.933, 2.053, -12.002], [-6.461, 2.274, -12.019], [-3.537, 4.523, -11.985], [-1.904, 2.505, -11.975], [-0.917, 4.788, -11.941], [-8.616, 4.562, -11.913], [-14.101, 4.643, -11.557], [-6.114, 4.692, -11.46], [-5.909, 1.386, -9.821], [-13.707, 1.441, -9.828], [-3.905, 5.582, -9.817], [-11.711, 5.597, -9.819], [-9.69, 1.381, -9.795], [-1.937, 1.467, -9.785], [-0.002, 5.56, -9.774], [-7.823, 5.413, -9.714], [-9.792, 2.775, -7.849], [-5.866, 2.757, -7.828], [-13.719, 2.816, -7.85], [-11.744, 4.178, -7.875], [-3.932, 4.183, -7.863], [-1.97, 2.815, -7.824], [-0.007, 4.173, -7.831], [-7.828, 4.1, -7.763], [-11.763, -0.003, -5.891], [-7.838, 0.012, -5.866], [-3.918, -0.005, -5.88], [0.005, 0.019, -5.878], [-13.713, 1.401, -5.897], [-9.812, 1.386, -5.888], [-5.866, 1.376, -5.873], [-1.964, 1.393, -5.886], [-9.802, 2.772, -3.921], [-5.881, 2.772, -3.921], [-1.96, 2.772, -3.921], [-13.722, 2.772, -3.921], [-11.762, 4.158, -3.921], [-7.841, 4.158, -3.921], [-3.921, 4.158, -3.921], [0.0, 4.158, -3.921], [-7.841, 0.0, -1.96], [-3.921, 0.0, -1.96], [0.0, 0.0, -1.96], [-11.762, 0.0, -1.96], [-9.802, 1.386, -1.96], [-5.881, 1.386, -1.96], [-1.96, 1.386, -1.96], [-13.722, 1.386, -1.96], [-5.881, 2.772, 0.0], [-1.96, 2.772, 0.0], [-13.722, 2.772, 0.0], [-9.802, 2.772, 0.0], [-7.841, 4.158, 0.0], [-3.921, 4.158, 0.0], [0.0, 4.158, 0.0], [-11.762, 4.158, 0.0], [-3.921, 0.0, 1.96], [0.0, 0.0, 1.96], [-11.762, 0.0, 1.96], [-7.841, 0.0, 1.96], [-5.881, 1.386, 1.96], [-1.96, 1.386, 1.96], [-13.722, 1.386, 1.96], [-9.802, 1.386, 1.96], [-1.96, 2.772, 3.921], [-13.722, 2.772, 3.921], [-9.802, 2.772, 3.921], [-5.881, 2.772, 3.921], [-3.921, 4.158, 3.921], [0.0, 4.158, 3.921], [-11.762, 4.158, 3.921], [-7.841, 4.158, 3.921], [-0.003, -0.018, 5.894], [-11.775, 0.012, 5.875], [-7.828, 0.006, 5.868], [-3.929, -0.001, 5.881], [-1.958, 1.375, 5.891], [-13.735, 1.39, 5.9], [-9.797, 1.381, 5.874], [-5.885, 1.395, 5.894], [-3.938, 4.111, 7.805], [-11.772, 4.15, 7.813], [-9.789, 2.844, 7.774], [-15.686, 4.129, 7.858], [-7.825, 4.191, 7.834], [-1.975, 2.757, 7.861], [-13.719, 2.759, 7.886], [-5.898, 2.75, 7.887], [-9.838, 1.502, 9.708], [-3.944, 5.424, 9.778], [-11.697, 5.555, 9.734], [-2.034, 1.332, 9.792], [-15.679, 5.532, 9.81], [-7.89, 0.059, 9.781], [-5.862, 1.364, 9.872], [-13.684, 1.379, 9.865], [-0.28, 1.984, 11.645], [-7.811, 1.998, 11.845], [-3.861, 4.224, 11.862], [-10.934, 4.773, 11.871], [-8.263, 4.531, 11.895], [-0.07, 4.581, 12.014], [-10.164, 2.411, 11.956], [-2.767, 2.016, 12.088], [-5.365, 2.178, 12.149], [-13.515, 1.96, 12.239], [-4.135, 0.614, 13.495], [-9.446, 0.613, 13.452], [-11.956, 3.193, 13.483], [-1.693, 3.543, 13.572], [-6.735, 3.5, 13.629], [-6.775, 0.632, 13.66], [-14.633, 0.473, 13.67], [-12.059, 0.504, 13.676], [-1.528, 0.656, 13.723], [-14.662, 3.312, 13.798], [-9.323, 3.339, 14.025], [-4.224, 3.43, 14.142], [-10.736, 4.773, 15.435], [-13.294, 1.932, 15.428], [-0.281, 1.985, 15.456], [-13.292, 4.675, 15.43], [-5.531, 1.912, 15.472], [-2.829, 1.946, 15.475], [-8.056, 1.881, 15.456], [-10.715, 1.881, 15.448], [-8.073, 4.866, 15.457], [-5.526, 4.918, 15.501], [-2.839, 4.89, 15.505], [-0.287, 4.745, 15.487], [-1.546, 0.618, 17.258], [-14.626, 3.343, 17.163], [-6.801, 0.618, 17.291], [-4.181, 3.395, 17.13], [-12.018, 0.558, 17.212], [-9.402, 3.356, 17.118], [-1.569, 3.373, 17.18], [-14.615, 0.58, 17.146], [-6.8, 3.384, 17.126], [-4.176, 0.639, 17.233], [-12.005, 3.327, 17.149], [-9.412, 0.585, 17.207], [-2.874, 4.741, 18.922], [-0.235, 1.996, 18.916], [-8.107, 4.713, 18.921], [-5.484, 2.05, 18.927], [-13.323, 4.716, 18.901], [-10.715, 1.993, 18.923], [-0.238, 4.736, 18.914], [-13.319, 1.981, 18.914], [-5.487, 4.729, 18.914], [-2.876, 2.031, 18.939], [-10.706, 4.705, 18.916], [-8.111, 2.028, 18.918], [-1.564, 0.604, 20.617], [-14.627, 3.361, 20.671], [-6.794, 0.605, 20.618], [-4.176, 3.391, 20.681], [-12.016, 0.574, 20.618], [-9.406, 3.358, 20.682], [-1.554, 3.379, 20.664], [-14.628, 0.582, 20.624], [-6.793, 3.381, 20.673], [-4.186, 0.606, 20.623], [-12.023, 3.36, 20.671], [-9.4, 0.586, 20.626], [-2.864, 4.8, 22.372], [-0.263, 1.942, 22.366], [-8.09, 4.779, 22.38], [-5.486, 1.977, 22.376], [-13.32, 4.782, 22.383], [-10.719, 1.932, 22.366], [-0.261, 4.793, 22.372], [-13.32, 1.923, 22.364], [-5.491, 4.792, 22.388], [-2.872, 1.97, 22.366], [-10.713, 4.769, 22.379], [-8.085, 1.961, 22.378], [-1.56, 0.608, 24.149], [-14.643, 3.354, 24.001], [-6.789, 0.614, 24.135], [-4.179, 3.396, 24.06], [-12.024, 0.572, 24.182], [-9.392, 3.346, 24.042], [-1.567, 3.376, 24.076], [-14.636, 0.596, 24.155], [-6.787, 3.379, 24.128], [-4.173, 0.628, 24.132], [-12.02, 3.331, 24.067], [-9.41, 0.59, 24.128]]}}, {"contact_face": "(210)", "contact_strains_percent": [0.6, -4.5], "area_angstrom2": 87.0, "formula": "Cu65Ge48Pd26Si51", "electron_barrier_eV": 0.83, "hole_barrier_eV": 0.2, "interface_energy_J_per_m2": 0.44, "k_mesh": [4, 2, 1], "largest_force_eV_per_angstrom": 0.061, "relaxation_settled": true, "thickest_mixed_layer_angstrom": 2.9, "contact_atoms": 91, "contact_atoms_over_3.6_angstrom_from_the_semiconductors": 36, "structure_from_the_learned_potential": {"lattice_angstrom": [[7.841, 0.0, 0.0], [0.0, 11.089, 0.0], [-3.101, 3.188, 36.508]], "species": ["Cu", "Cu", "Cu", "Cu", "Cu", "Cu", "Cu", "Cu", "Cu", "Pd", "Pd", "Pd", "Si", "Ge", "Cu", "Cu", "Cu", "Cu", "Si", "Cu", "Ge", "Cu", "Si", "Cu", "Pd", "Cu", "Cu", "Ge", "Pd", "Si", "Pd", "Pd", "Si", "Si", "Ge", "Si", "Si", "Ge", "Ge", "Ge", "Ge", "Ge", "Si", "Ge", "Ge", "Si", "Si", "Si", "Si", "Si", "Si", "Si", "Ge", "Ge", "Ge", "Ge", "Si", "Si", "Si", "Si", "Ge", "Ge", "Ge", "Ge", "Si", "Si", "Si", "Si", "Ge", "Ge", "Ge", "Ge", "Si", "Si", "Si", "Si", "Ge", "Ge", "Ge", "Ge", "Si", "Si", "Si", "Si", "Ge", "Ge", "Ge", "Ge", "Si", "Si", "Si", "Si", "Ge", "Ge", "Ge", "Ge", "Si", "Si", "Si", "Si", "Ge", "Ge", "Ge", "Ge", "Ge", "Ge", "Ge", "Si", "Ge", "Si", "Si", "Si", "Si", "Si", "Ge", "Ge", "Si", "Si", "Ge", "Pd", "Pd", "Ge", "Ge", "Si", "Pd", "Cu", "Pd", "Cu", "Cu", "Cu", "Cu", "Cu", "Cu", "Cu", "Si", "Si", "Pd", "Cu", "Pd", "Cu", "Pd", "Cu", "Cu", "Cu", "Cu", "Cu", "Cu", "Cu", "Cu", "Cu", "Cu", "Pd", "Pd", "Pd", "Cu", "Cu", "Cu", "Cu", "Cu", "Cu", "Cu", "Cu", "Cu", "Pd", "Pd", "Pd", "Cu", "Cu", "Cu", "Cu", "Cu", "Cu", "Cu", "Cu", "Cu", "Pd", "Pd", "Pd", "Cu", "Cu", "Cu", "Cu", "Cu", "Cu", "Cu", "Cu", "Cu", "Pd", "Pd", "Pd"], "cartesian_positions_angstrom": [[5.116, 6.364, -15.338], [5.156, 10.072, -15.348], [5.092, 2.734, -15.254], [1.211, 8.213, -15.309], [1.246, 0.881, -15.302], [1.212, 4.52, -15.276], [7.565, 10.066, -14.592], [7.555, 6.382, -14.489], [7.462, 2.704, -14.452], [3.633, 8.306, -14.406], [3.682, 0.827, -14.294], [3.512, 4.51, -14.186], [6.042, 0.724, -13.778], [2.04, 10.082, -13.747], [6.13, 8.259, -13.653], [5.97, 4.583, -13.669], [2.003, 6.438, -13.6], [1.942, 2.598, -13.564], [4.441, 6.478, -13.04], [0.48, 4.604, -12.914], [0.52, 8.059, -12.537], [4.33, 10.248, -12.26], [7.829, 1.75, -12.336], [6.659, 6.226, -11.989], [7.136, 10.261, -12.021], [4.578, 1.641, -11.941], [2.924, 8.116, -11.838], [3.889, 3.977, -11.72], [1.961, 0.457, -11.803], [5.393, 8.367, -11.432], [6.465, 3.435, -11.328], [1.504, 3.255, -11.038], [0.148, 5.254, -10.16], [3.917, 11.108, -10.015], [1.988, 6.916, -9.952], [3.89, 5.462, -9.793], [7.802, 11.035, -9.852], [5.921, 1.481, -9.784], [5.908, 6.775, -9.674], [1.932, 1.298, -9.46], [7.81, 4.229, -7.899], [3.95, 9.681, -7.995], [1.982, 8.27, -7.949], [3.915, 4.159, -7.792], [0.024, 9.651, -7.882], [5.917, 8.283, -7.823], [5.877, 2.805, -7.804], [1.922, 2.862, -7.725], [0.005, -0.032, -5.909], [0.007, 5.565, -5.897], [3.927, -0.042, -5.953], [3.913, 5.562, -5.863], [5.881, 6.93, -5.854], [5.888, 1.365, -5.879], [1.968, 6.963, -5.91], [1.964, 1.36, -5.851], [1.96, 2.772, -3.921], [1.96, 8.317, -3.921], [5.881, 2.772, -3.921], [5.881, 8.317, -3.921], [0.0, 9.703, -3.921], [0.0, 4.158, -3.921], [3.921, 9.703, -3.921], [3.921, 4.158, -3.921], [3.921, 5.545, -1.96], [3.921, 0.0, -1.96], [0.0, 5.545, -1.96], [0.0, 0.0, -1.96], [1.96, 1.386, -1.96], [1.96, 6.931, -1.96], [5.881, 1.386, -1.96], [5.881, 6.931, -1.96], [5.881, 8.317, 0.0], [5.881, 2.772, 0.0], [1.96, 8.317, 0.0], [1.96, 2.772, 0.0], [3.921, 4.158, 0.0], [3.921, 9.703, 0.0], [0.0, 4.158, 0.0], [0.0, 9.703, 0.0], [0.0, 0.0, 1.96], [0.0, 5.545, 1.96], [3.921, 0.0, 1.96], [3.921, 5.545, 1.96], [5.881, 6.931, 1.96], [5.881, 1.386, 1.96], [1.96, 6.931, 1.96], [1.96, 1.386, 1.96], [1.96, 2.772, 3.921], [1.96, 8.317, 3.921], [5.881, 2.772, 3.921], [5.881, 8.317, 3.921], [0.0, 9.703, 3.921], [0.0, 4.158, 3.921], [3.921, 9.703, 3.921], [3.921, 4.158, 3.921], [3.898, 5.55, 5.868], [3.914, -0.002, 5.878], [0.009, 5.589, 5.848], [-0.002, -0.024, 5.907], [1.957, 1.393, 5.937], [1.968, 6.972, 5.9], [5.889, 1.365, 5.861], [5.848, 6.924, 5.9], [0.102, 4.166, 7.74], [7.78, 9.59, 7.829], [3.93, 4.14, 7.786], [5.947, 2.835, 7.763], [3.905, 9.756, 7.876], [1.978, 8.323, 7.916], [2.012, 2.711, 7.976], [5.817, 8.214, 7.952], [3.856, 0.3, 9.707], [0.149, 5.5, 9.749], [5.876, 1.586, 9.787], [2.084, 6.94, 9.881], [7.093, 10.617, 9.871], [3.902, 5.323, 9.892], [5.801, 6.869, 10.088], [2.227, 1.963, 10.198], [6.014, 4.013, 10.667], [4.804, 9.623, 11.215], [0.985, 0.203, 11.323], [0.981, 3.879, 11.288], [3.436, 4.028, 11.84], [7.157, 2.093, 11.925], [2.994, 7.941, 11.946], [7.13, 9.545, 11.962], [7.125, 5.998, 11.98], [3.271, 0.302, 12.098], [5.557, 7.754, 12.667], [1.744, 5.838, 12.738], [5.602, 0.312, 12.876], [1.769, 2.176, 12.866], [5.592, 4.013, 13.018], [1.705, 9.565, 13.097], [0.23, 7.768, 13.566], [4.083, 5.925, 13.583], [0.103, 4.05, 13.573], [4.103, 2.15, 13.664], [0.166, 0.307, 13.713], [4.063, 9.585, 13.711], [2.541, 4.039, 14.453], [6.471, 2.171, 14.5], [6.468, 5.94, 14.44], [6.48, 9.535, 14.526], [2.576, 0.33, 14.542], [2.56, 7.699, 14.551], [1.006, 5.876, 15.307], [1.016, 9.567, 15.422], [1.016, 2.202, 15.341], [4.942, 7.716, 15.311], [4.956, 0.325, 15.377], [4.932, 4.058, 15.319], [3.393, 5.887, 16.173], [3.421, 9.561, 16.235], [3.406, 2.193, 16.183], [7.331, 7.704, 16.157], [7.33, 0.346, 16.214], [7.326, 4.047, 16.168], [5.793, 5.887, 16.999], [5.815, 9.555, 17.018], [5.787, 2.2, 17.013], [1.848, 7.709, 17.06], [1.87, 0.345, 17.043], [1.868, 4.044, 17.007], [0.33, 5.872, 17.867], [0.335, 9.573, 17.897], [0.329, 2.199, 17.846], [4.266, 7.715, 17.833], [4.261, 0.332, 17.848], [4.248, 4.051, 17.846], [2.71, 5.884, 18.698], [2.706, 9.552, 18.688], [2.706, 2.202, 18.682], [6.654, 7.713, 18.7], [6.639, 0.337, 18.698], [6.636, 4.049, 18.68], [5.111, 5.883, 19.517], [5.114, 9.56, 19.51], [5.083, 2.196, 19.477], [1.154, 7.704, 19.624], [1.167, 0.334, 19.548], [1.164, 4.067, 19.556], [7.478, 5.884, 20.448], [7.478, 9.558, 20.404], [7.495, 2.215, 20.322], [3.576, 7.716, 20.341], [3.563, 0.301, 20.319], [3.567, 4.065, 20.375]]}, "structure_relaxed_in_r2scan": {"lattice_angstrom": [[7.841, 0.0, 0.0], [0.0, 11.089, 0.0], [-3.081, 3.193, 36.503]], "species": ["Cu", "Cu", "Cu", "Cu", "Cu", "Cu", "Cu", "Cu", "Cu", "Pd", "Pd", "Pd", "Si", "Ge", "Cu", "Cu", "Cu", "Cu", "Si", "Cu", "Ge", "Cu", "Si", "Cu", "Pd", "Cu", "Cu", "Ge", "Pd", "Si", "Pd", "Pd", "Si", "Si", "Ge", "Si", "Si", "Ge", "Ge", "Ge", "Ge", "Ge", "Si", "Ge", "Ge", "Si", "Si", "Si", "Si", "Si", "Si", "Si", "Ge", "Ge", "Ge", "Ge", "Si", "Si", "Si", "Si", "Ge", "Ge", "Ge", "Ge", "Si", "Si", "Si", "Si", "Ge", "Ge", "Ge", "Ge", "Si", "Si", "Si", "Si", "Ge", "Ge", "Ge", "Ge", "Si", "Si", "Si", "Si", "Ge", "Ge", "Ge", "Ge", "Si", "Si", "Si", "Si", "Ge", "Ge", "Ge", "Ge", "Si", "Si", "Si", "Si", "Ge", "Ge", "Ge", "Ge", "Ge", "Ge", "Ge", "Si", "Ge", "Si", "Si", "Si", "Si", "Si", "Ge", "Ge", "Si", "Si", "Ge", "Pd", "Pd", "Ge", "Ge", "Si", "Pd", "Cu", "Pd", "Cu", "Cu", "Cu", "Cu", "Cu", "Cu", "Cu", "Si", "Si", "Pd", "Cu", "Pd", "Cu", "Pd", "Cu", "Cu", "Cu", "Cu", "Cu", "Cu", "Cu", "Cu", "Cu", "Cu", "Pd", "Pd", "Pd", "Cu", "Cu", "Cu", "Cu", "Cu", "Cu", "Cu", "Cu", "Cu", "Pd", "Pd", "Pd", "Cu", "Cu", "Cu", "Cu", "Cu", "Cu", "Cu", "Cu", "Cu", "Pd", "Pd", "Pd", "Cu", "Cu", "Cu", "Cu", "Cu", "Cu", "Cu", "Cu", "Cu", "Pd", "Pd", "Pd"], "cartesian_positions_angstrom": [[5.099, 6.358, -15.328], [5.133, 10.051, -15.341], [5.067, 2.733, -15.239], [1.194, 8.186, -15.298], [1.235, 0.875, -15.289], [1.187, 4.497, -15.26], [7.566, 10.045, -14.599], [7.51, 6.368, -14.478], [7.455, 2.698, -14.419], [3.616, 8.278, -14.4], [3.678, 0.812, -14.31], [3.491, 4.536, -14.168], [6.042, 0.708, -13.746], [2.038, 10.068, -13.762], [6.101, 8.276, -13.633], [5.951, 4.589, -13.646], [1.959, 6.42, -13.597], [1.956, 2.607, -13.537], [4.42, 6.477, -12.995], [0.45, 4.604, -12.896], [0.522, 8.111, -12.594], [4.335, 10.259, -12.246], [7.809, 1.717, -12.298], [6.68, 6.265, -11.959], [7.145, 10.265, -12.011], [4.513, 1.652, -11.938], [2.876, 8.101, -11.858], [3.889, 3.991, -11.686], [1.969, 0.449, -11.837], [5.263, 8.311, -11.433], [6.459, 3.415, -11.326], [1.49, 3.256, -11.032], [0.188, 5.242, -10.197], [3.94, 11.147, -9.993], [2.019, 6.906, -9.949], [3.911, 5.452, -9.743], [7.804, 11.037, -9.825], [5.943, 1.484, -9.769], [5.909, 6.775, -9.663], [1.94, 1.29, -9.471], [7.815, 4.242, -7.914], [3.963, 9.69, -7.994], [1.996, 8.271, -7.94], [3.921, 4.142, -7.767], [0.04, 9.651, -7.87], [5.934, 8.29, -7.811], [5.887, 2.807, -7.788], [1.927, 2.853, -7.72], [0.012, -0.03, -5.903], [0.012, 5.571, -5.898], [3.938, -0.035, -5.952], [3.917, 5.563, -5.855], [5.882, 6.927, -5.851], [5.899, 1.366, -5.877], [1.974, 6.961, -5.905], [1.967, 1.354, -5.852], [1.96, 2.772, -3.921], [1.96, 8.317, -3.921], [5.881, 2.772, -3.921], [5.881, 8.317, -3.921], [0.0, 9.703, -3.921], [0.0, 4.158, -3.921], [3.921, 9.703, -3.921], [3.921, 4.158, -3.921], [3.921, 5.545, -1.96], [3.921, 0.0, -1.96], [0.0, 5.545, -1.96], [0.0, 0.0, -1.96], [1.96, 1.386, -1.96], [1.96, 6.931, -1.96], [5.881, 1.386, -1.96], [5.881, 6.931, -1.96], [5.881, 8.317, 0.0], [5.881, 2.772, 0.0], [1.96, 8.317, 0.0], [1.96, 2.772, 0.0], [3.921, 4.158, 0.0], [3.921, 9.703, 0.0], [0.0, 4.158, 0.0], [0.0, 9.703, 0.0], [0.0, 0.0, 1.96], [0.0, 5.545, 1.96], [3.921, 0.0, 1.96], [3.921, 5.545, 1.96], [5.881, 6.931, 1.96], [5.881, 1.386, 1.96], [1.96, 6.931, 1.96], [1.96, 1.386, 1.96], [1.96, 2.772, 3.921], [1.96, 8.317, 3.921], [5.881, 2.772, 3.921], [5.881, 8.317, 3.921], [0.0, 9.703, 3.921], [0.0, 4.158, 3.921], [3.921, 9.703, 3.921], [3.921, 4.158, 3.921], [3.904, 5.544, 5.874], [3.922, 0.008, 5.871], [0.018, 5.59, 5.846], [0.002, -0.007, 5.885], [1.963, 1.402, 5.938], [1.974, 6.973, 5.9], [5.89, 1.375, 5.86], [5.854, 6.917, 5.897], [0.093, 4.164, 7.741], [7.779, 9.619, 7.8], [3.935, 4.152, 7.812], [5.941, 2.833, 7.76], [3.908, 9.77, 7.876], [1.975, 8.349, 7.898], [2.016, 2.716, 7.968], [5.826, 8.237, 7.923], [3.858, 0.318, 9.706], [0.166, 5.536, 9.722], [5.871, 1.611, 9.811], [2.101, 6.958, 9.859], [7.11, 10.647, 9.849], [3.939, 5.355, 9.922], [5.834, 6.875, 10.046], [2.227, 1.966, 10.204], [6.046, 3.978, 10.733], [4.8, 9.565, 11.173], [1.005, 0.179, 11.312], [0.955, 3.904, 11.287], [3.421, 4.03, 11.854], [7.175, 2.049, 11.943], [2.973, 7.954, 11.958], [7.138, 9.511, 11.915], [7.15, 6.03, 11.952], [3.27, 0.268, 12.104], [5.56, 7.736, 12.685], [1.734, 5.855, 12.75], [5.611, 0.3, 12.863], [1.766, 2.173, 12.869], [5.55, 4.019, 13.038], [1.702, 9.544, 13.108], [0.212, 7.775, 13.588], [4.062, 5.928, 13.59], [0.083, 4.059, 13.553], [4.095, 2.132, 13.665], [0.175, 0.275, 13.705], [4.08, 9.571, 13.714], [2.519, 4.033, 14.454], [6.48, 2.156, 14.495], [6.458, 5.941, 14.434], [6.471, 9.538, 14.522], [2.574, 0.323, 14.553], [2.549, 7.686, 14.566], [0.992, 5.871, 15.31], [1.007, 9.551, 15.449], [1.006, 2.194, 15.342], [4.94, 7.707, 15.311], [4.957, 0.322, 15.365], [4.925, 4.049, 15.315], [3.389, 5.879, 16.172], [3.422, 9.558, 16.226], [3.4, 2.185, 16.189], [7.322, 7.695, 16.175], [7.323, 0.341, 16.22], [7.321, 4.041, 16.164], [5.785, 5.879, 17.009], [5.81, 9.547, 17.018], [5.787, 2.197, 17.013], [1.851, 7.705, 17.067], [1.864, 0.335, 17.042], [1.862, 4.042, 17.002], [0.329, 5.872, 17.869], [0.326, 9.563, 17.908], [0.321, 2.193, 17.851], [4.262, 7.715, 17.846], [4.256, 0.326, 17.842], [4.241, 4.044, 17.857], [2.711, 5.873, 18.701], [2.711, 9.546, 18.684], [2.698, 2.204, 18.677], [6.644, 7.705, 18.715], [6.625, 0.328, 18.716], [6.631, 4.048, 18.689], [5.105, 5.874, 19.529], [5.109, 9.544, 19.523], [5.073, 2.195, 19.475], [1.156, 7.7, 19.634], [1.17, 0.329, 19.548], [1.166, 4.064, 19.555], [7.487, 5.882, 20.453], [7.482, 9.549, 20.404], [7.495, 2.208, 20.311], [3.569, 7.701, 20.362], [3.564, 0.302, 20.32], [3.555, 4.058, 20.404]]}}, {"contact_face": "(110)", "contact_strains_percent": [6.7, 6.7], "area_angstrom2": 43.5, "formula": "Cu29Ge26Pd15Si26", "electron_barrier_eV": 0.65, "hole_barrier_eV": 0.38, "interface_energy_J_per_m2": -0.18, "rough_electron_barriers_at_the_semiconductors_upper_and_lower_faces_from_the_field_in_its_middle_eV": [0.56, 0.75], "k_mesh": [4, 4, 1], "largest_force_eV_per_angstrom": 0.028, "relaxation_settled": true, "thickest_mixed_layer_angstrom": 2.6, "contact_atoms": 44, "contact_atoms_over_3.6_angstrom_from_the_semiconductors": 16, "structure_from_the_learned_potential": {"lattice_angstrom": [[3.921, 5.545, 0.0], [-3.921, 5.545, 0.0], [-0.136, -2.983, 37.929]], "species": ["Cu", "Cu", "Pd", "Pd", "Ge", "Ge", "Cu", "Cu", "Cu", "Pd", "Pd", "Pd", "Cu", "Si", "Si", "Si", "Si", "Ge", "Ge", "Ge", "Ge", "Si", "Si", "Si", "Si", "Ge", "Ge", "Si", "Si", "Ge", "Ge", "Si", "Si", "Ge", "Ge", "Si", "Si", "Ge", "Ge", "Si", "Si", "Ge", "Ge", "Si", "Si", "Ge", "Ge", "Si", "Si", "Ge", "Ge", "Ge", "Si", "Si", "Ge", "Ge", "Ge", "Si", "Si", "Pd", "Pd", "Si", "Si", "Pd", "Pd", "Ge", "Ge", "Cu", "Cu", "Cu", "Cu", "Cu", "Pd", "Cu", "Pd", "Cu", "Cu", "Cu", "Cu", "Cu", "Pd", "Cu", "Pd", "Cu", "Cu", "Cu", "Cu", "Cu", "Pd", "Cu", "Pd", "Cu", "Cu", "Cu", "Cu", "Cu"], "cartesian_positions_angstrom": [[0.012, 2.965, -14.899], [-0.131, 8.509, -14.816], [-0.128, 0.179, -14.83], [0.028, 5.738, -14.84], [1.918, 7.342, -13.998], [1.907, 4.312, -13.908], [-1.999, 4.368, -13.815], [-2.033, 7.038, -13.727], [0.046, 6.963, -12.366], [-0.251, 1.417, -12.165], [0.188, 4.206, -12.044], [-0.259, 9.638, -12.044], [-1.983, 5.536, -11.636], [-2.008, 3.069, -11.688], [-2.032, 8.107, -11.53], [0.026, 5.475, -9.992], [-0.023, 10.996, -9.998], [1.959, 6.946, -9.858], [-1.952, 6.833, -9.505], [0.012, 4.171, -7.918], [0.001, 9.699, -7.92], [-1.948, 2.776, -7.882], [1.96, 2.8, -7.715], [-3.925, 5.524, -5.92], [0.008, 5.53, -5.915], [-1.959, 6.902, -5.83], [1.966, 6.937, -5.902], [-1.96, 8.317, -3.921], [-1.96, 2.772, -3.921], [0.0, 9.703, -3.921], [0.0, 4.158, -3.921], [0.0, 0.0, -1.96], [0.0, 5.545, -1.96], [-1.96, 6.931, -1.96], [1.96, 6.931, -1.96], [-1.96, 8.317, 0.0], [-1.96, 2.772, 0.0], [0.0, 9.703, 0.0], [0.0, 4.158, 0.0], [-3.921, 5.545, 1.96], [0.0, 5.545, 1.96], [-1.96, 6.931, 1.96], [1.96, 6.931, 1.96], [1.96, 2.772, 3.921], [-1.96, 2.772, 3.921], [0.0, 9.703, 3.921], [0.0, 4.158, 3.921], [-3.927, 5.555, 5.899], [-0.003, 5.526, 5.892], [-1.953, 6.926, 5.883], [1.946, 6.929, 5.878], [0.004, 4.112, 7.844], [1.927, 8.345, 7.816], [-1.94, 8.314, 7.853], [-0.011, 9.748, 7.904], [1.812, 6.962, 9.769], [-1.878, 6.895, 9.804], [-0.008, 5.373, 9.874], [3.86, 5.668, 9.914], [-0.297, 8.916, 10.59], [-0.198, 3.885, 11.735], [1.671, 8.237, 11.893], [1.825, 2.668, 11.991], [2.14, 5.441, 11.99], [-2.622, 5.392, 12.012], [-0.208, 5.823, 13.16], [-0.216, 1.532, 13.153], [-0.183, 8.812, 13.22], [1.555, 7.09, 14.23], [-1.963, 4.05, 14.23], [1.612, 4.072, 14.222], [-1.952, 7.097, 14.233], [3.752, 5.482, 15.224], [-0.182, 2.657, 15.411], [-0.182, 5.474, 15.56], [-0.181, 8.339, 15.563], [-2.157, 4.073, 16.706], [-2.169, 6.845, 16.703], [1.8, 4.069, 16.679], [1.811, 6.835, 16.712], [-0.168, 8.191, 18.026], [3.742, 5.434, 17.854], [-0.185, 2.699, 17.95], [-0.183, 5.443, 18.046], [1.799, 6.813, 19.214], [-2.138, 4.063, 19.22], [-2.158, 6.821, 19.174], [1.786, 4.066, 19.148], [-0.178, 5.442, 20.539], [-0.158, 8.203, 20.539], [3.746, 5.436, 20.43], [-0.198, 2.671, 20.498], [1.795, 4.06, 21.564], [1.795, 6.879, 21.698], [-2.149, 4.041, 21.73], [-2.156, 6.82, 21.606]]}, "structure_relaxed_in_r2scan": {"lattice_angstrom": [[3.921, 5.545, 0.0], [-3.921, 5.545, 0.0], [-0.13, -2.957, 37.86]], "species": ["Cu", "Cu", "Pd", "Pd", "Ge", "Ge", "Cu", "Cu", "Cu", "Pd", "Pd", "Pd", "Cu", "Si", "Si", "Si", "Si", "Ge", "Ge", "Ge", "Ge", "Si", "Si", "Si", "Si", "Ge", "Ge", "Si", "Si", "Ge", "Ge", "Si", "Si", "Ge", "Ge", "Si", "Si", "Ge", "Ge", "Si", "Si", "Ge", "Ge", "Si", "Si", "Ge", "Ge", "Si", "Si", "Ge", "Ge", "Ge", "Si", "Si", "Ge", "Ge", "Ge", "Si", "Si", "Pd", "Pd", "Si", "Si", "Pd", "Pd", "Ge", "Ge", "Cu", "Cu", "Cu", "Cu", "Cu", "Pd", "Cu", "Pd", "Cu", "Cu", "Cu", "Cu", "Cu", "Pd", "Cu", "Pd", "Cu", "Cu", "Cu", "Cu", "Cu", "Pd", "Cu", "Pd", "Cu", "Cu", "Cu", "Cu", "Cu"], "cartesian_positions_angstrom": [[-0.007, 2.876, -14.849], [-0.113, 8.428, -14.755], [-0.14, 0.082, -14.802], [0.036, 5.66, -14.815], [1.918, 7.239, -13.946], [1.899, 4.173, -13.86], [-1.99, 4.326, -13.782], [-2.048, 6.959, -13.752], [0.02, 7.002, -12.412], [-0.225, 1.448, -12.18], [0.201, 4.255, -12.002], [-0.214, 9.668, -11.992], [-1.962, 5.54, -11.595], [-1.996, 3.06, -11.666], [-2.004, 8.114, -11.579], [0.007, 5.508, -9.949], [-0.02, 11.016, -9.956], [1.956, 6.962, -9.842], [-1.968, 6.88, -9.508], [-0.002, 4.192, -7.888], [0.008, 9.71, -7.891], [-1.945, 2.788, -7.845], [1.954, 2.83, -7.691], [-3.924, 5.536, -5.902], [0.004, 5.546, -5.898], [-1.964, 6.912, -5.83], [1.964, 6.939, -5.889], [-1.96, 8.317, -3.921], [-1.96, 2.772, -3.921], [0.0, 9.703, -3.921], [0.0, 4.158, -3.921], [0.0, 0.0, -1.96], [0.0, 5.545, -1.96], [-1.96, 6.931, -1.96], [1.96, 6.931, -1.96], [-1.96, 8.317, 0.0], [-1.96, 2.772, 0.0], [0.0, 9.703, 0.0], [0.0, 4.158, 0.0], [-3.921, 5.545, 1.96], [0.0, 5.545, 1.96], [-1.96, 6.931, 1.96], [1.96, 6.931, 1.96], [1.96, 2.772, 3.921], [-1.96, 2.772, 3.921], [0.0, 9.703, 3.921], [0.0, 4.158, 3.921], [-3.944, 5.558, 5.887], [-0.018, 5.535, 5.872], [-1.974, 6.924, 5.872], [1.932, 6.932, 5.877], [-0.027, 4.12, 7.811], [1.907, 8.346, 7.805], [-1.978, 8.321, 7.809], [-0.044, 9.747, 7.875], [1.825, 6.974, 9.8], [-1.948, 6.923, 9.803], [-0.039, 5.438, 9.805], [3.841, 5.607, 9.948], [-0.157, 8.825, 10.602], [-0.146, 3.857, 11.603], [1.731, 8.276, 11.99], [1.878, 2.702, 11.98], [2.246, 5.337, 11.989], [-2.574, 5.321, 12.019], [-0.185, 5.655, 13.192], [-0.171, 1.489, 13.199], [-0.169, 8.92, 13.248], [1.535, 7.073, 14.183], [-1.978, 4.063, 14.3], [1.628, 4.078, 14.265], [-1.886, 7.088, 14.198], [3.754, 5.499, 15.279], [-0.17, 2.677, 15.433], [-0.173, 5.497, 15.595], [-0.162, 8.359, 15.567], [-2.146, 4.112, 16.751], [-2.146, 6.881, 16.704], [1.803, 4.09, 16.713], [1.804, 6.868, 16.71], [-0.155, 8.217, 18.016], [3.746, 5.466, 17.866], [-0.18, 2.724, 17.948], [-0.17, 5.473, 18.056], [1.801, 6.836, 19.203], [-2.124, 4.05, 19.226], [-2.142, 6.856, 19.168], [1.791, 4.062, 19.158], [-0.172, 5.435, 20.526], [-0.156, 8.208, 20.519], [3.756, 5.442, 20.399], [-0.178, 2.667, 20.483], [1.823, 4.08, 21.552], [1.811, 6.864, 21.659], [-2.15, 4.022, 21.678], [-2.157, 6.783, 21.586]]}}], "notes_on_the_results": {"notes": ["in 3 of its 4 cells the two crystals have mixed, so the interface isn't abrupt: the barrier there is that of the mixed layer found, and not of the contact's own crystal and face, and the interface energy includes the heat of that reaction, as far as this thin cell and short search let it go", "the search could add or remove atoms at the chemical potentials given, as if from a reservoir, and the interface energy includes what that gained; had the two crystals been their only source, with pure elements left over, the same cells would give 0.37 J/m², or less if those elements reacted in turn"]}, "run_times": ["structure search with the learned potential PET-MAD, 5 runs (96 to 216 atoms): 416 to 1,005 s each on 16 vCPUs (AMD EPYC, Intel Xeon).", "r²SCAN relaxation in our DFT code, 4 runs (96 to 216 atoms): 213 to 1,397 s each on 16 vCPUs (AMD EPYC, Intel Xeon).", "r²SCAN single point in our DFT code (214 atoms): 604 s on 60 vCPUs (AMD EPYC).", "r²SCAN single point in our DFT code (216 atoms): 299 s on 60 vCPUs (AMD EPYC).", "r²SCAN single point in our DFT code, 2 runs (96 to 190 atoms): 120 to 261 s each on 16 vCPUs (AMD EPYC)."]}